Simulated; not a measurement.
{"material": "amorphous Zn₆₁Sn₃₂Al₇ oxide", "nominal_atomic_percent": {"Al": 2.97, "O": 57.54, "Sn": 13.59, "Zn": 25.9}, "how_its_cells_were_made": "The learned potential PET-MAD-S 1.6 cooled 6 melts of about 100 atoms (starting temperature 3300 to 3600 K) at 72 to 79 K/ps, with its pressure corrected to DFT's, to 45% of their starting temperature, and then to 300 K in a few ps. VASP, in r²SCAN+rVV10 without spin, then relaxed each glass's atoms and volume at 0 K. Springs kept the hot anions from pairing. So fast a quench leaves more disorder than a real glass has, and the composition may really crystallise or unmix.", "cell": "Number 2 of 6. One cell's values scatter about the glass's.", "atoms_in_the_cell": {"Al": 4, "O": 58, "Sn": 13, "Zn": 26}, "structure": {"method": "A learned potential's quench, last relaxed in r²SCAN+rVV10 by our DFT code.", "cubic_cell_side_angstrom": 10.783, "positions_angstrom": {"Al": [[4.66, 2.32, 8.9], [6.04, 4.77, 7.44], [6.16, 3.85, 4.36], [5.32, 7.57, 7.54]], "O": [[1.11, 1.2, 4.14], [9.86, 7.63, 6.22], [3.76, 0.44, 1.5], [8.01, 9.52, 5.36], [9.37, 2.3, 5.26], [7.68, 10.05, 8.59], [4.99, 4.02, 8.62], [9.06, 2.09, 2.1], [1.29, 5.88, 5.53], [4.61, 7.45, 1.64], [1.94, 9.39, 7.55], [7.56, 3.99, 3.34], [5.55, 2.2, 4.42], [2.22, 4.14, 8.11], [9.11, 4.76, 1.27], [2.61, 5.9, 3.15], [5.21, 5.28, 3.92], [4.48, 7.18, 9.11], [6.08, 4.86, 1.05], [7.64, 7.5, 2.38], [10.03, 6.95, 3.25], [2.08, 10.77, 9.8], [1.4, 6.71, 8.04], [7.51, 7.8, 10.51], [4.22, 1.63, 7.36], [9.56, 6.21, 9.94], [3.22, 7.69, 5.58], [5.81, 2.29, 1.45], [10.11, 8.78, 8.76], [10.1, 3.87, 7.86], [7.65, 10.64, 0.64], [0.73, 2.79, 10.78], [4.64, 9.2, 7.51], [3.27, 5.31, 0.21], [3.71, 10.35, 4.23], [1.19, 1.59, 7.52], [0.75, 0.44, 1.46], [3.08, 3.77, 5.18], [0.69, 6.2, 1.05], [7.09, 7.61, 7.48], [0.75, 9.02, 4.83], [6.65, 3.92, 6.04], [3.58, 2.53, 10.29], [9.89, 0.43, 9.72], [0.36, 3.95, 3.18], [9.32, 10.02, 3.12], [5.87, 1.31, 9.62], [4.94, 6.01, 6.72], [5.84, 10.23, 2.46], [2.87, 2.94, 2.01], [10.02, 10.61, 6.78], [9.99, 8.62, 0.74], [2.21, 8.72, 2.29], [8.29, 2.76, 10.3], [7.55, 4.92, 8.28], [7.5, 1.63, 7.09], [4.82, 9.54, 10.42], [2.08, 8.09, 10.44]], "Sn": [[8.72, 9.48, 10.21], [5.66, 0.36, 0.57], [9.63, 8.53, 4.36], [4.36, 3.79, 0.96], [2.61, 6.87, 1.38], [3.33, 9.12, 9.16], [8.62, 8.95, 7.2], [0.51, 10.62, 8.38], [1.28, 7.79, 6.35], [7.58, 3.4, 1.37], [2.25, 1.45, 0.62], [3.51, 5.76, 4.99], [9.28, 6.78, 1.29]], "Zn": [[4.73, 0.98, 3.29], [1.84, 10.17, 3.73], [0.42, 7.18, 9.63], [9.85, 1.67, 0.38], [8.4, 0.63, 5.67], [1.98, 3.0, 3.76], [0.23, 1.41, 5.85], [3.88, 9.6, 5.88], [7.6, 9.52, 2.36], [9.05, 4.36, 9.49], [2.82, 2.81, 6.81], [7.87, 6.64, 9.01], [0.7, 5.06, 7.21], [7.71, 1.26, 8.97], [0.36, 4.28, 1.23], [8.51, 3.36, 6.79], [0.84, 3.0, 8.87], [10.31, 0.86, 2.98], [0.7, 5.81, 3.67], [5.77, 1.86, 6.29], [1.0, 9.38, 0.9], [5.6, 7.75, 10.75], [6.09, 6.34, 2.49], [4.13, 9.24, 2.44], [3.43, 5.4, 8.98], [9.38, 3.41, 3.66]]}}, "density": {"method": "The volume that VASP's r²SCAN+rVV10 gave after the learned potential's quench.", "known_error": "It was 4% from the measured density (root mean square) in 45 oxide glasses and dense films.", "g_per_cm3": 5.67}, "thermal_conductivity": {"method": "Calculated by the harmonic theory of Allen and Feldman, in r²SCAN+rVV10 without spin, by our plane-wave PAW DFT code. That relaxed the cell's atoms again at its volume, to 0.003 eV/Å, and found its force constants by perturbation theory, at 500 eV and Γ. They were interpolated to 4×4×4 wavevectors, with the long-ranged forces of the Born charges. A mode's diffusivity sums its couplings to the others by the heat flux, and we gave that sum's delta function a Gaussian's standard deviation of 1 meV, which is four spacings of the lower half of the modes. The modes have Bose–Einstein statistics, and the structure is frozen at every temperature. Anharmonicity, the long free paths of sound waves, any electrons' heat and a film's interfaces are left out.", "known_error": "It usually reads low, and it failed its check on films. For about 55 bulk oxide glasses at room temperature, it gave a median 0.8 of the measured value, and 0.65 to 1.1 for eight in ten. About a quarter of those were measured as diffusivities, which we multiplied by our own heat capacities. For 19 oxide and nitride films the median was 0.8 too, but that range was 0.5 to 1.6, and it predicted the changes between one laboratory's films no better than assuming none. In–Zn and In–Ga–Zn oxides read 0.45 to 0.75, and no oxide of Hf or Zr could be checked. Other temperatures are nearly unchecked, and the cold values can be much lower still, as Si₃N₄'s was at 100 K.", "at_300_k_w_per_m_k": 0.774, "along_x_y_and_z_at_300_k_w_per_m_k": [0.775, 0.756, 0.79], "by_temperature_w_per_m_k": {"100 K": 0.431, "150 K": 0.568, "200 K": 0.663, "250 K": 0.728, "300 K": 0.774, "400 K": 0.829, "500 K": 0.858, "600 K": 0.876}}, "dielectric_response": {"method": "Perturbation theory in r²SCAN+rVV10 by our DFT code, on a shifted 2×2×2 mesh, with the ions' part from the harmonic modes at Γ. One soft mode can dominate that part in a cell.", "known_error": "These weren't themselves checked against measurements. In 356 oxide cells both constants were a median 2% above those of a method in VASP, whose static constant erred by about 25% against measured oxides. That one was 1.6 to 1.8 times too high for five of nine films with much La or Zr, and only 0.4 to 0.6 of the four highest measured constants, those of Nb₂O₅, SrTa₂O₆, LaLuO₃ and a bismuth borate.", "electronic_dielectric_constant": 4.0, "static_dielectric_constant": 12.1, "mean_born_charges_e": {"Al": 2.73, "O": -2.02, "Sn": 3.94, "Zn": 2.11}}, "run_times": ["r²SCAN+rVV10 relaxation, perturbation theory with a field and Allen–Feldman sums in our DFT code (101 atoms): 780 s on 16 vCPUs (AMD EPYC)."]}